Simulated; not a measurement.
{"formula": "In2Ga2Sn", "space_group": "C2/m", "property": "Mössbauer parameters", "of": {"nucleus": "119Sn"}, "method": {"name": "r²SCAN", "program": "dft", "known_error": "In our tests its isomer shifts missed 27 measured ones by 0.12 mm/s on average, and its splittings were typically a quarter off, and too large for tin(II)."}, "notes": ["The parameters are for atoms at rest. Velocities are for the γ ray of 23.87 keV. The splitting has the sign of eQVzz, for the excited level's tabulated quadrupole moment Q of −132 mb (Stone, IAEA, INDC(NDS)-0833, 2021).", "The isomer shift is against CaSnO₃ or SnO₂, from the density at the nucleus by a straight line that is fitted to the measured shifts of 27 sites. How well it ranks similar crystals hasn't been tested.", "Spin–orbit coupling is left out, which can move the gradients at and beside In and Sn. In our tests it moved some heavy elements' by next to nothing, and Bi's in Bi₂Se₃ by over half.", "The remaining notes are on the crystal's structure and ground state.", "r²SCAN puts grey tin, the reference for Sn, about 0.1 eV per atom too far below white tin, the metal (against the real difference in Mehl et al., arXiv:2010.07168). So a metal's formation energy can be about 0.1 eV too high for each Sn atom, as our fit to measured intermetallics also finds, with a wide scatter. That changes its energy above the hull only where elemental Sn is a competing phase."], "values": {"sites": {"Sn": {"isomer_shift_mm_per_s": 2.8, "quadrupole_splitting_mm_per_s": -0.25, "Vzz_1e21_V_per_m2": 2.96, "asymmetry": 0.44, "Vzz_axis": "at 47° to its shortest bond (to In)"}}}, "structure": {"cell": {"a": 17.367, "b": 4.161, "c": 3.288, "beta": 88.74}, "sites": [["In", "4i", 0.3919, 0, 0.5272], ["Ga", "4i", 0.2279, 0, 0.2468], ["Sn", "2a", 0, 0, 0]], "relaxed_in": "r²SCAN", "starting_structure": "a calculated one from the Alexandria database"}, "ground_state": {"method": "r²SCAN", "program": "dft", "energy_above_hull_meV_per_atom": 114, "magnetic_order": "none"}, "notes_on_the_results": {"notes": ["By Löwdin's projections, Sn's valence shell holds 1.56 s and 2.31 p electrons, of which the p orbital along the axis of Vzz holds 0.74 electrons, and the two across it 0.78 each on average. These counts move charge from anions to cations, so they compare only between sites with like neighbours, and to about 0.03 electron. In our tests an imbalance of under 0.2 electron followed the gradient poorly. In a few test crystals an s electron was worth about +3.6 mm/s of shift, and a p electron −0.4."]}, "run_times": {"this_property": ["r²SCAN single point with electric field gradients, 2 runs (5 atoms): 8 s (1,500 k-points) and 31 s (3,420 k-points) on 16 vCPUs.", "r²SCAN single point (5 atoms, 720 k-points): 42 s on 4 vCPUs (Intel Xeon).", "Together these used 13 vCPU-minutes."]}}